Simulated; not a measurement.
{"formula": "Zr4In2N", "space_group": "I4_1/amd", "property": "Bader charges", "method": {"name": "r²SCAN, with Bader's analysis of the density", "program": "our DFT code", "known_error": "In our tests on over 100 crystals, our DFT code's and VASP's mean charges of an element differed by 0.01 e in the median, and by about 0.3 e at most, in perchlorates, where our DFT code's match a calculation with all the electrons."}, "notes": ["Sites are numbered by element in the order of the structure's list, and are given only where an element's atoms differ by 0.05 e or more.", "A Bader charge is not an oxidation state: in a salt it's usually smaller, and in an alloy it also counts how the atoms share the space.", "Our own script averages the atoms' charges, and gives any maximum of the density on a bond between two like atoms of a non-metal or metalloid to those atoms.", "Electrons between the atoms, as in an electride, count as an atom's unless the density has a maximum there."], "values": {"mean_charges_e": {"Zr": 1.1, "In": -1.2, "N": -2.01}, "charges_of_unlike_sites_e": {"Zr1": 1.18, "Zr2": 1.02}, "mean_basin_volumes_Å3": {"Zr": 17.2, "In": 28.0, "N": 12.1}}, "structure": {"origin_choice": 2, "cell": {"a": 4.411, "c": 28.132}, "sites": [["Zr", "8e", 0, 0.25, 0.1235], ["Zr", "8e", 0, 0.25, 0.792], ["In", "8e", 0, 0.25, 0.294], ["N", "4a", 0, 0.75, 0.125]], "relaxed_in": "r²SCAN", "starting_structure": "a calculated one, made by putting other elements into a structure from the Materials Project or the Crystallography Open Database and relaxing it with the learned potential PET-OMat"}, "ground_state": {"method": "r²SCAN", "program": "our DFT code", "energy_above_hull_meV_per_atom": 52, "magnetic_order": "none"}, "run_times": {"this_property": ["Our DFT code, r²SCAN single point with Bader charges (14 atoms, 324 k-points): 39 s on 4 vCPUs (AMD EPYC)."]}}